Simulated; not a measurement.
{"formula": "PtInSn", "space_group": "F-43m", "property": "Bader charges", "method": {"name": "r²SCAN, with Bader's analysis of the density", "program": "our DFT code", "known_error": "In our tests on over 100 crystals, our DFT code's and VASP's mean charges of an element differed by 0.01 e in the median, and by about 0.3 e at most, in perchlorates, where our DFT code's match a calculation with all the electrons."}, "notes": ["A Bader charge is not an oxidation state: in a salt it's usually smaller, and in an alloy it also counts how the atoms share the space.", "Our own script averages the atoms' charges, and gives any maximum of the density on a bond between two like atoms of a non-metal or metalloid to those atoms.", "Electrons between the atoms, as in an electride, count as an atom's unless the density has a maximum there.", "The values leave out spin–orbit coupling."], "structure": {"cell": {"a": 6.429}, "sites": [["Pt", "4a", 0, 0, 0], ["In", "4c", 0.25, 0.25, 0.25], ["Sn", "4d", 0.75, 0.75, 0.75]], "relaxed_in": "r²SCAN", "starting_structure": "a calculated one from the Open Quantum Materials Database"}, "values": {"mean_charges_e": {"Pt": -1.33, "In": 0.73, "Sn": 0.6}, "mean_basin_volumes_Å3": {"Pt": 25.2, "In": 19.3, "Sn": 21.9}}, "ground_state": {"method": "r²SCAN", "program": "our DFT code", "energy_above_hull_meV_per_atom": 0, "magnetic_order": "none"}, "run_times": {"this_property": ["Our DFT code, r²SCAN single point with Bader charges (3 atoms, 15×15×15 k-mesh): 11 s on 4 vCPUs (AMD EPYC)."]}}